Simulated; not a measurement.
{"formula": "Mg2Rh2Zn", "space_group": "P4/mbm", "property": "plasma frequency and Fermi velocity", "method": {"name": "r²SCAN", "program": "The DFT code and BoltzTraP2 26.3.1", "known_error": "In our tests on 28 metals, its plasma frequencies missed the measured ones by 13% in the median and were mostly too high, most of all in the magnets Fe and FeSn, at 1.7 and 2.6 times the measured."}, "notes": ["BoltzTraP2 interpolated the bands from 14994 irreducible k-points. The sums over the Fermi surface are at 300 K, without spin–orbit coupling. The plasma frequency is Drude's, unscreened. All electrons are taken to have one mean free path λ, which isn't calculated. Correlations that make electrons heavier are left out."], "values": {"plasma_frequency_eV": 2.9, "rms_fermi_velocity_1e5_m_per_s": 3.88, "resistivity_times_mean_free_path_1e-16_ohm_m2": 27.1, "lowest_plasma_frequency_eV": 2.16, "highest_plasma_frequency_eV": 3.98, "resistivity_times_mean_free_path_along_best_axis_1e-16_ohm_m2": 16.2, "resistivity_times_mean_free_path_along_worst_axis_1e-16_ohm_m2": 41.0}, "structure": {"cell": {"a": 6.486, "c": 3.812}, "sites": [["Mg", "4g", 0.1623, 0.6623, 0], ["Rh", "4h", 0.3577, 0.8577, 0.5], ["Zn", "2b", 0, 0, 0.5]], "relaxed_in": "r²SCAN", "starting_structure": "a calculated one from the Open Quantum Materials Database"}, "ground_state": {"method": "r²SCAN", "program": "dft", "energy_above_hull_meV_per_atom": 27, "magnetic_order": "none"}, "notes_on_the_results": {"notes": ["The plasma frequency is 2.16 eV in the ab plane and 3.98 along c, with a root mean square of 2.90. On their own k-mesh, these sums have 0.34 states per eV and atom at the Fermi level.", "The resistivity times λ is 41.0 × 10⁻¹⁶ Ω m² in the ab plane and 16.2 along c, with a harmonic mean of 27.1."]}, "run_times": {"this_property": ["r²SCAN single point with band energies (10 atoms, 252 k-points, bands at 58 k-points): 20 s on 4 vCPUs (AMD EPYC).", "r²SCAN single point with band energies, 26 runs (10 atoms, 252 k-points): from 7 s (bands at 130 k-points) to 24 s (bands at 1,363 k-points) on 16 vCPUs (AMD EPYC), summing to 7.7 min.", "BoltzTraP2, band interpolation and Boltzmann transport, 5 runs (10 atoms): from 6 s (7 bands, 58 irreducible k-points) to 38 s (8 bands, 2,057 irreducible k-points) on 4 vCPUs (AMD EPYC), summing to 70 s.", "BoltzTraP2, band interpolation and Boltzmann transport, 2 runs (10 atoms, 8 bands): 3.6 min (5,520 irreducible k-points) and 26 min (14,994 irreducible k-points) on 32 vCPUs.", "Together these used 18 vCPU-hours."]}}